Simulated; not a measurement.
{"subject": "Diffusion of Ca along the coincidence interface of Ir(111) with Ti-terminated TiN(111)", "series": ["Solutes and the host's own atoms diffusing along the coincidence interface of Ir(111) with Ti-terminated TiN(111), in which the moving element changes", "Diffusion of Ca along interfaces of Ir (fcc), in which the liner or cap changes"], "method": "Plane-wave PAW r²SCAN, at a cutoff of 570 eV, with no spin–orbit coupling, zero-point energy, tunnelling or entropy. The periodic cell has 187 sites and one defect, 10.9 Å from its images. Its size is fixed, as are the atoms at its second interface, 13.4 Å away through the Ir and 9.4 Å on the other side. The perfect crystal's cell has 108 sites, and meshes that are about as dense. A learned potential proposed the defect's forms and the hops between them, some of several atoms at once, from 4.5 Å into the Ir, where heights are negative, to 1.0 Å beyond the interface. The guest wasn't tried on the sites of the TiN or inside that, where it may lie lower. An optimiser of ours then relaxed on r²SCAN's forces the forms that might be lowest, and the forms and saddles of the lowest routes, aiming at 0.03 eV/Å, on 4 k-points and with a Gaussian smearing of 0.25 eV. Those runs had no spin. It passed by those of the host's hops that the potential, corrected by the case's DFT results, put about 0.3 eV or more under their route's top. For some lesser hop it found only a path that stays under the route's top, and no saddle. Hops in which atoms pass from site to site in a ring round the cell were left out. Each relaxed hop was traced from end to end, in steps that move no atom by more than about 1 Å, so a short one may have no points but its ends and its top. No frequencies were calculated. Each energy is a single point on 25 k-points, with a search for lower electronic states, extrapolated from a smearing of 0.15 eV. There the program solves a few k-points and interpolates to the rest, and the search's trials take a coarser mesh. The other methods are such single points on r²SCAN's deciding structures, on 25 k-points, scaled to their own volume of Ir: PBEsol (480 eV, lengths × 0.9959) and RPBE (480 eV, lengths × 1.011). Lengths, charges and moments are r²SCAN's. A route is a chain of hops that carries Ca on without end, at least partly along the named direction, and its migration barrier is its highest point over that defect's lowest form. A guest and its vacancy or extra atom travel together, within about half the cell's width, so routes on which they part are left out. Each activation energy counts from the lowest state in its own cell, so where the interface binds the mover it can have a higher one than the crystal and still carry more. An activation energy adds the cost of forming that defect from the lowest state of Ca in the same cell, with the host's atoms taken from or given to the perfect crystal.", "known_errors": "In random cases without a gap, a second search, twice as hard and on another potential, changed the easiest direction's value by 0.03 eV on average (2% of the mean value), and by over 0.1 eV in 4 of 32, and the other direction's by 0.02 eV on average (1% of the mean value), and by over 0.1 eV in 3 of 32. In tests, mostly of metals' grain boundaries, a new search in a cell of about twice the area changed the easiest direction's value by 0.15 eV on average (8% of the mean value), and by over 0.1 eV in 7 of 12, and the other direction's by 0.13 eV on average (6% of the mean value), and by over 0.1 eV in 3 of 11. One ordered boundary or interface at 0 K isn't a real one, which is more disordered and has many routes.", "lab_check": "This sort missed its lab check, of activation energies along wires' interfaces. Differences between liners or caps were off by 0.39 eV, or 128% of their measured size. Real liners and caps are often amorphous, and ours are crystals.", "clean_interface": {"method": "r²SCAN", "surface_cells_of_wire_and_partner": [16, 13], "angle_between_their_shortest_lattice_vectors_deg": 13.9, "wire_strain_percent": 0, "partner_principal_strains_percent": [0.8, 0.8], "wire_thickness_A": 13.4, "partner_thickness_A": 9.4, "wire_atoms_in_a_full_layer": 16, "wire_atoms_added_at_the_interface": 0, "wires_outer_layers": [{"atoms": 16, "spacing_from_the_partners_first_layer_A": 2.2}], "pairs_across_the_interface": {"Ir-N": {"shortest_A": 3.36}, "Ir-Ti": {"shortest_A": 2.41, "within_3.61_A": {"pairs_per_nm2": 46.9, "mean_A": 2.88}}}, "work_of_separation_J_m2": 5.85, "work_of_parting_one_layer_within_the_wire_J_m2": 3.65, "found_by": "learned potentials' searches over translations and the number of the wire's atoms, with the lowest forms relaxed in r²SCAN. The orientation and termination were chosen, and the interface was kept sharp."}, "doubts": ["Some of these results are doubtful; see the notes after them."], "in_the_perfect_crystal": [{"defect": "Ca on a site", "searched": {"PET-MAD": {"starts": 5, "forms": 1}, "r²SCAN": {"forms": 1}}, "forms": [{"form": "A", "Ca": {"neighbours_A": {"Ir": [2.77, 2.77, 2.78, 2.78, 2.78, 2.78, 2.78, 2.78, 2.78, 2.78, 2.78, 2.78]}, "next_atom_beyond_those_A": 3.82, "Voronoi_volume_A3": 15.1, "from_the_nearest_Ir_site_A": 0.0, "Bader_charge_e": 1.21}, "over_the_lowest_form_eV": {"r²SCAN": 0.0}}], "lowest_form_over_the_lowest_state_of_Ca_here_eV": {"r²SCAN": 0.0, "PBEsol": 0.0, "RPBE": 0.0}}, {"defect": "Ca in place of Ir, with one Ir vacancy", "searched": {"PET-MAD": {"starts": 20, "forms": 4, "paths": 8}, "r²SCAN": {"forms": 2, "paths": 2}}, "forms": [{"form": "A", "Ca": {"neighbours_A": {"Ir": [2.7, 2.7, 2.7, 2.7, 2.79, 2.79, 2.9, 2.9, 2.9, 2.9, 3.02]}, "next_atom_beyond_those_A": 3.56, "Voronoi_volume_A3": 17.2, "from_the_nearest_Ir_site_A": 0.31, "Bader_charge_e": 1.25}, "emptiest_Ir_site_before_it_was_emptied": {"neighbours_A": {"Ir": [2.72, 2.72, 2.72, 2.72, 2.72, 2.72, 2.72, 2.72, 2.72, 2.72, 2.72, 2.72]}, "next_atom_beyond_those_A": 3.84, "Voronoi_volume_A3": 14.2}, "nearest_atom_to_that_site_now_A": 2.41, "Ca_to_that_A": 2.41, "over_the_lowest_form_eV": {"r²SCAN": 0.0}}, {"form": "B", "Ca": {"neighbours_A": {"Ir": [2.77, 2.77, 2.77, 2.77, 2.77, 2.78, 2.78, 2.78, 2.78, 2.78, 2.79, 2.79]}, "next_atom_beyond_those_A": 3.81, "Voronoi_volume_A3": 15.2, "from_the_nearest_Ir_site_A": 0.02, "Bader_charge_e": 1.21}, "emptiest_Ir_site_before_it_was_emptied": {"neighbours_A": {"Ir": [2.72, 2.72, 2.72, 2.72, 2.72, 2.72, 2.72, 2.72, 2.72, 2.72, 2.72, 2.72]}, "next_atom_beyond_those_A": 3.84, "Voronoi_volume_A3": 14.2}, "nearest_atom_to_that_site_now_A": 2.63, "Ca_to_that_A": 4.69, "over_the_lowest_form_eV": {"r²SCAN": 0.41}}], "lowest_form_over_the_lowest_state_of_Ca_here_eV": {"r²SCAN": 1.3, "PBEsol": 1.53, "RPBE": 1.19}, "main_hops": [{"hop": 1, "between_forms": ["A", "A"], "atoms_that_move_A": [["Ca", 2.1]], "Ca_at_the_top": {"neighbours_A": {"Ir": [2.56, 2.56, 2.56, 2.56]}, "next_atom_beyond_those_A": 3.03, "Voronoi_volume_A3": 18.8, "Bader_charge_e": 1.26}, "top_over_its_two_ends_eV": {"r²SCAN": [0.65, 0.65]}, "top_over_the_lowest_form_eV": {"r²SCAN": 0.65}}, {"hop": 2, "between_forms": ["A", "B"], "atoms_that_move_A": [["Ir", 2.6]], "Ir_at_the_top": {"neighbours_A": {"Ir": [2.47, 2.47, 2.5, 2.52]}, "next_atom_beyond_those_A": 2.83, "Voronoi_volume_A3": 17.7, "Bader_charge_e": 0.02}, "top_over_its_two_ends_eV": {"r²SCAN": [2.48, 2.07]}, "top_over_the_lowest_form_eV": {"r²SCAN": 2.48}}], "lowest_route_in_any_direction": {"hops_in_a_repeat": 7, "repeat_A": 2.72, "highest_hop": 2, "migration_barrier_eV": {"r²SCAN": 2.48, "PBEsol": 2.62, "RPBE": 2.33}}}, {"defect": "Ca as an interstitial, or on a site beside an interstitial Ir atom", "not_calculated": "The learned potential put this defect's forms, and any routes that it found, over 1 eV above another's."}], "at_the_interface": [{"defect": "Ca on a site", "searched": {"PET-MAD": {"starts": 28, "forms": 12}, "r²SCAN": {"forms": 3}}, "forms": [{"form": "A", "Ca": {"height_A": -3.19, "neighbours_A": {"Ir": [2.77, 2.78, 2.78, 2.79, 2.79, 2.8, 2.8, 2.81, 2.83, 2.87, 2.88, 2.89]}, "next_atom_beyond_those_A": 3.65, "Voronoi_volume_A3": 15.8, "from_the_nearest_Ir_site_A": 0.16, "Bader_charge_e": 1.24}, "over_the_lowest_form_eV": {"r²SCAN": 0.0}}, {"form": "B", "Ca": {"height_A": -3.21, "neighbours_A": {"Ir": [2.74, 2.76, 2.77, 2.78, 2.78, 2.8, 2.8, 2.81, 2.83, 2.85, 2.87, 2.87]}, "next_atom_beyond_those_A": 3.69, "Voronoi_volume_A3": 15.6, "from_the_nearest_Ir_site_A": 0.15, "Bader_charge_e": 1.23}, "over_the_lowest_form_eV": {"r²SCAN": 0.01}}], "lowest_form_over_the_lowest_state_of_Ca_here_eV": {"r²SCAN": 0.0, "PBEsol": 0.0, "RPBE": 0.0}}, {"defect": "Ca in place of Ir, with one Ir vacancy", "searched": {"PET-MAD": {"starts": 292, "forms": 253, "paths": 618}, "r²SCAN": {"forms": 34, "paths": 20, "further_tops_looked_at": 18}}, "forms": [{"form": "A", "Ca": {"height_A": -2.92, "neighbours_A": {"Ir": [2.7, 2.72, 2.72, 2.76, 2.83, 2.83, 2.91, 2.94, 3.04, 3.04, 3.13]}, "next_atom_beyond_those_A": 3.44, "Voronoi_volume_A3": 17.9, "from_the_nearest_Ir_site_A": 0.51, "Bader_charge_e": 1.28}, "emptiest_Ir_site_before_it_was_emptied": {"height_A": -1.22, "neighbours_A": {"Ti": [2.41], "Ir": [2.67, 2.67, 2.67, 2.69, 2.69, 2.7, 2.72, 2.73, 2.74]}, "next_atom_beyond_those_A": 3.47, "Voronoi_volume_A3": 14.5}, "nearest_atom_to_that_site_now_A": 2.16, "Ca_to_that_A": 2.17, "over_the_lowest_form_eV": {"r²SCAN": 0.0}}, {"form": "B", "Ca": {"height_A": -3.22, "neighbours_A": {"Ir": [2.73, 2.75, 2.75, 2.78, 2.82, 2.87, 2.92, 2.92, 3.0, 3.01, 3.07]}, "next_atom_beyond_those_A": 3.42, "Voronoi_volume_A3": 18.1, "from_the_nearest_Ir_site_A": 0.39, "Bader_charge_e": 1.28}, "emptiest_Ir_site_before_it_was_emptied": {"height_A": -3.39, "neighbours_A": {"Ir": [2.67, 2.68, 2.69, 2.7, 2.71, 2.71, 2.72, 2.74, 2.74, 2.74, 2.78, 2.8]}, "next_atom_beyond_those_A": 3.8, "Voronoi_volume_A3": 14.3}, "nearest_atom_to_that_site_now_A": 2.33, "Ca_to_that_A": 2.33, "over_the_lowest_form_eV": {"r²SCAN": 0.06}}, {"form": "C", "Ca": {"height_A": -3.24, "neighbours_A": {"Ir": [2.68, 2.74, 2.74, 2.76, 2.85, 2.86, 2.9, 2.91, 2.96, 2.97, 3.06, 3.31]}, "next_atom_beyond_those_A": 3.63, "Voronoi_volume_A3": 17.8, "from_the_nearest_Ir_site_A": 0.38, "Bader_charge_e": 1.27}, "emptiest_Ir_site_before_it_was_emptied": {"height_A": -3.38, "neighbours_A": {"Ir": [2.69, 2.7, 2.7, 2.71, 2.71, 2.72, 2.72, 2.72, 2.74, 2.75, 2.75, 2.76]}, "next_atom_beyond_those_A": 3.77, "Voronoi_volume_A3": 14.3}, "nearest_atom_to_that_site_now_A": 2.34, "Ca_to_that_A": 2.34, "over_the_lowest_form_eV": {"r²SCAN": 0.1}}, {"form": "D", "Ca": {"height_A": -3.27, "neighbours_A": {"Ir": [2.67, 2.74, 2.74, 2.74, 2.84, 2.84, 2.9, 2.92, 2.94, 2.94, 3.04, 3.31]}, "next_atom_beyond_those_A": 3.63, "Voronoi_volume_A3": 17.5, "from_the_nearest_Ir_site_A": 0.38, "Bader_charge_e": 1.27}, "emptiest_Ir_site_before_it_was_emptied": {"height_A": -3.39, "neighbours_A": {"Ir": [2.67, 2.68, 2.69, 2.7, 2.71, 2.71, 2.72, 2.74, 2.74, 2.74, 2.78, 2.8]}, "next_atom_beyond_those_A": 3.8, "Voronoi_volume_A3": 14.3}, "nearest_atom_to_that_site_now_A": 2.38, "Ca_to_that_A": 2.38, "over_the_lowest_form_eV": {"r²SCAN": 0.3}}, {"form": "E", "Ca": {"height_A": -3.28, "neighbours_A": {"Ir": [2.72, 2.72, 2.73, 2.73, 2.82, 2.84, 2.85, 2.92, 2.93, 2.98, 3.09]}, "next_atom_beyond_those_A": 3.5, "Voronoi_volume_A3": 17.7, "from_the_nearest_Ir_site_A": 0.36, "Bader_charge_e": 1.27}, "emptiest_Ir_site_before_it_was_emptied": {"height_A": -3.39, "neighbours_A": {"Ir": [2.67, 2.68, 2.69, 2.7, 2.71, 2.71, 2.72, 2.74, 2.74, 2.74, 2.78, 2.8]}, "next_atom_beyond_those_A": 3.8, "Voronoi_volume_A3": 14.3}, "nearest_atom_to_that_site_now_A": 2.38, "Ca_to_that_A": 2.38, "over_the_lowest_form_eV": {"r²SCAN": 0.48}}, {"form": "F", "Ca": {"height_A": -3.31, "neighbours_A": {"Ir": [2.7, 2.71, 2.74, 2.75, 2.76, 2.79, 2.91, 2.92, 2.94, 2.95, 3.05]}, "next_atom_beyond_those_A": 3.39, "Voronoi_volume_A3": 17.4, "from_the_nearest_Ir_site_A": 0.33, "Bader_charge_e": 1.26}, "emptiest_Ir_site_before_it_was_emptied": {"height_A": -3.38, "neighbours_A": {"Ir": [2.69, 2.7, 2.7, 2.71, 2.71, 2.72, 2.72, 2.72, 2.74, 2.75, 2.75, 2.76]}, "next_atom_beyond_those_A": 3.77, "Voronoi_volume_A3": 14.3}, "nearest_atom_to_that_site_now_A": 2.41, "Ca_to_that_A": 2.43, "over_the_lowest_form_eV": {"r²SCAN": 0.5}}, {"form": "G", "Ca": {"height_A": -3.25, "neighbours_A": {"Ir": [2.73, 2.78, 2.79, 2.8, 2.8, 2.8, 2.81, 2.82, 2.82, 2.83, 2.85, 2.86]}, "next_atom_beyond_those_A": 3.63, "Voronoi_volume_A3": 15.6, "from_the_nearest_Ir_site_A": 0.13, "Bader_charge_e": 1.23}, "emptiest_Ir_site_before_it_was_emptied": {"height_A": -3.38, "neighbours_A": {"Ir": [2.69, 2.7, 2.7, 2.71, 2.71, 2.72, 2.72, 2.72, 2.74, 2.75, 2.75, 2.76]}, "next_atom_beyond_those_A": 3.77, "Voronoi_volume_A3": 14.3}, "nearest_atom_to_that_site_now_A": 2.46, "Ca_to_that_A": 4.7, "over_the_lowest_form_eV": {"r²SCAN": 0.81}}], "lowest_form_over_the_lowest_state_of_Ca_here_eV": {"r²SCAN": 0.8, "PBEsol": 0.94, "RPBE": 0.71}, "main_hops": [{"hop": 1, "between_forms": ["D", "F"], "atoms_that_move_A": [["Ca", 2.07]], "Ca_at_the_top": {"height_A": -3.32, "neighbours_A": {"Ir": [2.56, 2.59, 2.6, 2.63, 2.86, 3.0, 3.04, 3.04]}, "next_atom_beyond_those_A": 3.44, "Voronoi_volume_A3": 18.8, "Bader_charge_e": 1.27}, "top_over_its_two_ends_eV": {"r²SCAN": [0.66, 0.46]}, "top_over_the_lowest_form_eV": {"r²SCAN": 0.96}}, {"hop": 2, "between_forms": ["one that isn't listed", "one that isn't listed"], "atoms_that_move_A": [["Ir", 2.64]], "Ir_at_the_top": {"height_A": -0.83, "neighbours_A": {"Ti": [2.39, 2.64, 2.75], "Ir": [2.56, 2.61, 2.71], "Ca": [2.95]}, "next_atom_beyond_those_A": 3.28, "Voronoi_volume_A3": 18.0, "Bader_charge_e": -0.88}, "top_over_the_lowest_form_eV": {"r²SCAN": 2.58}}, {"hop": 3, "between_forms": ["E", "G"], "atoms_that_move_A": [["Ir", 2.69]], "Ir_at_the_top": {"height_A": -3.37, "neighbours_A": {"Ir": [2.47, 2.49, 2.53, 2.58, 2.66, 2.82, 2.96, 3.01]}, "next_atom_beyond_those_A": 3.34, "Voronoi_volume_A3": 17.5, "Bader_charge_e": -0.02}, "top_over_its_two_ends_eV": {"r²SCAN": [2.15, 1.82]}, "top_over_the_lowest_form_eV": {"r²SCAN": 2.62}}], "lowest_route_along_[-101]": {"hops_in_a_repeat": 39, "repeat_A": {"[-101]": 10.87, "[1-21]": 0.0}, "highest_hop": 3, "migration_barrier_eV": {"r²SCAN": 2.62, "PBEsol": 2.86, "RPBE": 2.46}}, "lowest_route_along_[1-21]": {"hops_in_a_repeat": 39, "repeat_A": {"[-101]": 5.44, "[1-21]": 9.42}, "highest_hop": 3, "migration_barrier_eV": {"r²SCAN": 2.62, "PBEsol": 2.86, "RPBE": 2.46}}}, {"defect": "Ca as an interstitial, or on a site beside an interstitial Ir atom", "not_calculated": "The learned potential put this defect's forms, and any routes that it found, over 1 eV above another's."}], "result": {"in the perfect crystal": {"carried_in_r²SCAN_by": "Ca in place of Ir, with one Ir vacancy", "activation_energy_eV": {"r²SCAN": 3.78, "PBEsol": 4.15, "RPBE": 3.52}}, "along [-101]": {"carried_in_r²SCAN_by": "Ca in place of Ir, with one Ir vacancy", "activation_energy_eV": {"r²SCAN": 3.43, "PBEsol": 3.8, "RPBE": 3.17}}, "along [1-21]": {"carried_in_r²SCAN_by": "Ca in place of Ir, with one Ir vacancy", "activation_energy_eV": {"r²SCAN": 3.43, "PBEsol": 3.8, "RPBE": 3.17}}, "segregation_energy_eV_negative_if_bound": {"r²SCAN": -0.37, "PBEsol": -0.34, "RPBE": -0.36}, "easiest_top_over_the_lowest_state_in_the_perfect_crystal_eV": {"r²SCAN": 3.06, "PBEsol": 3.46, "RPBE": 2.81}, "easiest_direction_less_the_perfect_crystal_eV": {"r²SCAN": -0.36, "PBEsol": -0.36, "RPBE": -0.35}, "agreement": "The methods agree on the sign. In r²SCAN, PBEsol and RPBE the activation energy is lower along the interface. They span 0.01 eV, or 3% of the largest.", "with_the_segregation_energy_counted": {"about": "That difference plus the segregation energy is the change in the activation energy of the flux of Ca, while it's dilute and in equilibrium with the perfect crystal. A strongly bound one soon fills its sites, and then gains less.", "easiest_direction_less_the_perfect_crystal_eV": {"r²SCAN": -0.72, "PBEsol": -0.7, "RPBE": -0.7}, "agreement": "The methods agree on the sign. In r²SCAN, PBEsol and RPBE that flux has a lower activation energy along the interface. They span 0.02 eV, or 3% of the largest."}, "log10_rates": {"about": "The common logarithm of (kT/h) exp(−E/kT), per second, with that activation energy as E. The prefactor is assumed, and entropies and correlation are left out, so it may be off by a few powers of ten.", "at_100_C": {"easiest direction": {"r²SCAN": -33.4, "PBEsol": -38.4, "RPBE": -29.9, "spread": 8.5}, "perfect crystal": {"r²SCAN": -38.2, "PBEsol": -43.2, "RPBE": -34.7, "spread": 8.5}}, "at_400_C": {"easiest direction": {"r²SCAN": -12.5, "PBEsol": -15.3, "RPBE": -10.6, "spread": 4.7}, "perfect crystal": {"r²SCAN": -15.2, "PBEsol": -17.9, "RPBE": -13.2, "spread": 4.7}}}}, "structures": {"of": "Ca in place of Ir, with one Ir vacancy, at the interface, relaxed in r²SCAN", "cell_A": [[10.8748, 0.0, 0.0], [-5.4374, 9.4178, 0.0], [5.4374, -3.1393, 22.7769]], "interface_at_z_A": 11.39, "symbols": "N N N N N N N N N N N N N Ti Ti Ti Ti Ti Ti Ti Ti Ti Ti Ti Ti Ti Ir Ir Ir Ir Ir Ir Ir Ir Ir Ir Ir Ir Ir Ir Ir Ir Ti Ti Ti Ti Ti Ti Ti Ti Ti Ti Ti Ti Ti N N N N N N N N N N N N N Ti Ti Ti Ti Ti Ti Ti Ti Ti Ti Ti Ti Ti N N N N N N N N N N N N N Ti Ti Ti Ti Ti Ti Ti Ti Ti Ti Ti Ti Ti Ir Ir Ir Ir Ir Ir Ir Ir Ir Ir Ir Ir Ir Ir Ir Ir Ir Ir Ir Ir Ir Ir Ir Ir Ir Ir Ir Ir Ir Ir Ir Ir Ir Ir Ir Ir Ir Ir Ir Ir Ir Ir Ir Ir Ir Ir Ir Ir Ir Ir Ir Ir Ir Ir Ir Ir Ir Ir Ir Ir Ir Ir Ir Ir Ir Ir Ir Ir Ir Ir Ir Ir Ir Ir Ir Ir Ir Ir Ca", "lowest_form_A": [[10.06, 3.41, 18.51], [12.15, 1.18, 18.54], [2.07, 4.09, 18.52], [14.24, -1.0, 18.51], [4.22, 1.89, 18.58], [4.96, 4.81, 18.58], [-0.0, 6.28, 18.48], [6.3, -0.26, 18.52], [7.12, 2.71, 18.58], [7.94, 5.58, 18.52], [8.32, -2.42, 18.51], [9.21, 0.51, 18.54], [11.26, -1.7, 18.54], [8.82, 2.23, 19.69], [10.87, -0.0, 19.68], [11.68, 2.86, 19.7], [12.95, -2.13, 19.7], [2.96, 0.66, 19.69], [3.66, 3.53, 19.69], [9.62, 5.13, 19.69], [5.07, -1.48, 19.69], [5.98, 1.4, 19.69], [6.66, 4.48, 19.69], [1.62, 5.77, 19.69], [8.0, -0.73, 19.7], [4.53, 6.53, 19.69], [-0.0, 6.28, 21.84], [4.01, -0.76, 21.88], [2.68, 1.65, 21.89], [1.41, 3.98, 21.88], [2.77, 6.32, 21.88], [6.72, -0.77, 21.88], [5.36, 1.6, 22.01], [4.14, 3.97, 22.01], [5.53, 6.27, 21.89], [9.54, -0.8, 21.83], [8.1, 1.49, 21.89], [6.81, 3.85, 22.01], [8.18, 6.21, 21.88], [12.23, -0.75, 21.83], [10.84, 1.55, 21.83], [9.53, 3.86, 21.88], [7.48, 7.18, 12.5], [9.61, 4.92, 12.5], [4.89, -1.44, 12.49], [0.91, 2.87, 12.56], [1.74, 5.85, 12.24], [7.89, -0.69, 12.48], [2.88, 0.72, 12.49], [3.81, 3.66, 12.55], [4.61, 6.54, 12.46], [10.86, -0.02, 12.51], [5.8, 1.46, 12.5], [6.68, 4.28, 12.51], [8.78, 2.11, 12.49], [-1.7, 6.69, 13.61], [0.44, 4.58, 13.59], [1.21, 7.47, 13.56], [2.55, 2.4, 13.72], [3.31, 5.34, 13.62], [9.58, -1.2, 13.63], [4.57, 0.23, 13.67], [5.44, 3.12, 13.72], [6.24, 6.0, 13.67], [12.53, -0.52, 13.65], [7.5, 0.97, 13.67], [8.35, 3.81, 13.68], [10.47, 1.67, 13.67], [7.93, 5.53, 14.85], [10.03, 3.35, 14.87], [0.0, 6.25, 14.78], [12.14, 1.17, 14.89], [2.09, 4.12, 14.84], [2.89, 6.99, 14.81], [3.33, -0.99, 14.85], [4.19, 1.91, 14.88], [5.0, 4.83, 14.87], [11.27, -1.71, 14.86], [6.26, -0.25, 14.84], [7.1, 2.65, 14.86], [9.19, 0.48, 14.87], [9.62, 5.06, 16.07], [11.72, 2.89, 16.09], [1.66, 5.79, 16.06], [2.93, 0.7, 16.11], [3.76, 3.62, 16.11], [4.57, 6.52, 16.09], [5.01, -1.47, 16.07], [5.86, 1.43, 16.11], [6.68, 4.34, 16.11], [12.95, -2.19, 16.09], [7.93, -0.73, 16.08], [8.78, 2.17, 16.1], [10.86, -0.01, 16.09], [8.36, 3.87, 17.34], [10.47, 1.69, 17.32], [0.42, 4.58, 17.32], [12.54, -0.51, 17.32], [2.51, 2.4, 17.33], [3.33, 5.3, 17.33], [9.2, 6.75, 17.32], [4.61, 0.22, 17.34], [5.43, 3.14, 17.38], [6.25, 6.04, 17.33], [6.68, -1.93, 17.32], [7.54, 0.97, 17.33], [9.6, -1.21, 17.31], [-4.07, 8.68, 1.38], [-0.02, 1.57, 1.38], [-1.4, 3.93, 1.41], [-2.71, 6.33, 1.41], [-1.33, 8.68, 1.4], [2.71, 1.58, 1.37], [1.32, 3.91, 1.4], [0.0, 6.28, 1.44], [1.4, 8.62, 1.4], [5.47, 1.58, 1.37], [4.07, 3.91, 1.37], [2.74, 6.25, 1.4], [4.1, 8.63, 1.38], [8.17, 1.56, 1.37], [6.79, 3.95, 1.37], [5.44, 6.3, 1.38], [-2.71, 7.89, 3.61], [1.37, 0.8, 3.59], [-0.01, 3.15, 3.61], [-1.37, 5.51, 3.6], [0.02, 7.87, 3.6], [4.09, 0.82, 3.6], [2.72, 3.15, 3.6], [1.37, 5.49, 3.61], [2.74, 7.85, 3.6], [6.81, 0.8, 3.6], [5.44, 3.15, 3.6], [4.11, 5.5, 3.58], [5.46, 7.86, 3.6], [9.52, 0.79, 3.59], [8.15, 3.14, 3.6], [6.8, 5.5, 3.6], [-1.36, 7.09, 5.79], [2.72, 0.03, 5.81], [1.37, 2.39, 5.85], [0.01, 4.72, 5.82], [1.38, 7.06, 5.8], [5.47, 0.03, 5.81], [4.08, 2.38, 5.83], [2.73, 4.72, 5.82], [4.11, 7.08, 5.79], [8.19, 0.03, 5.81], [6.81, 2.38, 5.82], [5.44, 4.73, 5.82], [6.8, 7.09, 5.82], [10.9, 0.03, 5.81], [9.54, 2.39, 5.83], [8.16, 4.74, 5.82], [-0.02, 6.39, 7.94], [4.12, -0.73, 8.02], [2.77, 1.56, 8.03], [2.79, 6.36, 7.96], [6.85, -0.78, 8.02], [5.46, 1.6, 8.04], [4.15, 3.92, 8.02], [5.44, 6.28, 8.04], [9.56, -0.78, 8.04], [8.17, 1.61, 8.05], [6.79, 3.95, 8.04], [8.17, 6.33, 8.01], [12.26, -0.74, 8.05], [10.85, 1.57, 8.04], [9.44, 3.96, 8.03], [0.13, 7.79, 10.19], [4.18, 0.74, 10.32], [2.72, 3.0, 10.52], [3.97, 5.41, 10.27], [2.76, 7.75, 10.26], [6.87, 0.76, 10.31], [5.43, 3.14, 10.37], [6.81, 5.55, 10.31], [5.47, 7.84, 10.34], [9.51, 0.7, 10.36], [8.11, 3.23, 10.32], [-1.29, 5.54, 10.18], [-2.64, 7.9, 10.3], [1.32, 0.8, 10.32], [-0.19, 3.03, 10.48], [1.36, 4.1, 8.47]], "top_of_the_easiest_route_A": [[10.06, 3.41, 18.51], [12.15, 1.18, 18.54], [2.07, 4.09, 18.52], [14.24, -1.0, 18.51], [4.22, 1.89, 18.58], [4.96, 4.81, 18.58], [-0.0, 6.28, 18.48], [6.3, -0.26, 18.52], [7.12, 2.71, 18.58], [7.94, 5.58, 18.52], [8.32, -2.42, 18.51], [9.21, 0.51, 18.54], [11.26, -1.7, 18.54], [8.82, 2.23, 19.69], [10.87, -0.0, 19.68], [11.68, 2.86, 19.7], [12.95, -2.13, 19.7], [2.96, 0.66, 19.69], [3.66, 3.53, 19.69], [9.62, 5.13, 19.69], [5.07, -1.48, 19.69], [5.98, 1.4, 19.69], [6.66, 4.48, 19.69], [1.62, 5.77, 19.69], [8.0, -0.73, 19.7], [4.53, 6.53, 19.69], [-0.0, 6.28, 21.84], [4.01, -0.76, 21.88], [2.68, 1.65, 21.89], [1.41, 3.98, 21.88], [2.77, 6.32, 21.88], [6.72, -0.77, 21.88], [5.36, 1.6, 22.01], [4.14, 3.97, 22.01], [5.53, 6.27, 21.89], [9.54, -0.8, 21.83], [8.1, 1.49, 21.89], [6.81, 3.85, 22.01], [8.18, 6.21, 21.88], [12.23, -0.75, 21.83], [10.84, 1.55, 21.83], [9.53, 3.86, 21.88], [7.47, 7.21, 12.51], [9.59, 4.93, 12.48], [4.86, -1.42, 12.53], [0.89, 2.85, 12.5], [1.71, 5.85, 12.41], [7.85, -0.68, 12.51], [2.87, 0.7, 12.53], [3.82, 3.64, 12.5], [4.59, 6.56, 12.54], [10.84, -0.02, 12.52], [5.82, 1.47, 12.5], [6.68, 4.3, 12.49], [8.77, 2.12, 12.49], [-1.72, 6.69, 13.63], [0.44, 4.58, 13.58], [1.2, 7.49, 13.64], [2.54, 2.41, 13.67], [3.32, 5.33, 13.64], [9.57, -1.18, 13.67], [4.57, 0.25, 13.7], [5.43, 3.13, 13.71], [6.24, 6.01, 13.68], [12.51, -0.51, 13.67], [7.5, 0.99, 13.69], [8.34, 3.83, 13.68], [10.46, 1.69, 13.65], [7.92, 5.53, 14.86], [10.04, 3.37, 14.84], [-0.02, 6.26, 14.81], [12.13, 1.2, 14.88], [2.08, 4.11, 14.83], [2.9, 7.01, 14.86], [3.32, -0.99, 14.88], [4.18, 1.92, 14.88], [4.99, 4.82, 14.87], [11.27, -1.7, 14.89], [6.24, -0.24, 14.86], [7.1, 2.66, 14.86], [9.18, 0.49, 14.87], [9.61, 5.06, 16.08], [11.71, 2.9, 16.08], [1.66, 5.79, 16.07], [2.92, 0.71, 16.11], [3.75, 3.62, 16.11], [4.57, 6.52, 16.1], [5.01, -1.46, 16.08], [5.85, 1.45, 16.12], [6.67, 4.34, 16.12], [12.95, -2.19, 16.1], [7.93, -0.72, 16.09], [8.78, 2.18, 16.1], [10.86, -0.0, 16.1], [8.36, 3.87, 17.34], [10.46, 1.69, 17.32], [0.42, 4.58, 17.32], [12.54, -0.5, 17.32], [2.51, 2.4, 17.33], [3.33, 5.3, 17.34], [9.19, 6.75, 17.33], [4.61, 0.23, 17.35], [5.44, 3.14, 17.38], [6.25, 6.04, 17.33], [6.68, -1.93, 17.32], [7.54, 0.97, 17.34], [9.6, -1.2, 17.32], [-4.08, 8.65, 1.38], [-0.02, 1.55, 1.39], [-1.39, 3.93, 1.4], [-2.72, 6.33, 1.39], [-1.34, 8.68, 1.39], [2.72, 1.58, 1.38], [1.33, 3.9, 1.39], [0.01, 6.28, 1.43], [1.41, 8.62, 1.39], [5.48, 1.58, 1.36], [4.08, 3.92, 1.37], [2.75, 6.24, 1.4], [4.11, 8.62, 1.38], [8.17, 1.56, 1.37], [6.79, 3.95, 1.36], [5.45, 6.3, 1.37], [-2.7, 7.88, 3.59], [1.37, 0.8, 3.58], [0.0, 3.12, 3.59], [-1.36, 5.48, 3.58], [0.01, 7.88, 3.58], [4.09, 0.82, 3.58], [2.74, 3.15, 3.59], [1.38, 5.48, 3.59], [2.74, 7.84, 3.6], [6.85, 0.8, 3.57], [5.46, 3.16, 3.59], [4.11, 5.5, 3.61], [5.45, 7.85, 3.61], [9.53, 0.77, 3.61], [8.16, 3.14, 3.6], [6.81, 5.51, 3.6], [-1.34, 7.08, 5.75], [2.77, 0.01, 5.8], [1.4, 2.34, 5.79], [0.02, 4.67, 5.75], [1.3, 7.05, 5.71], [5.48, 0.08, 5.71], [4.12, 2.36, 5.83], [2.75, 4.7, 5.81], [4.04, 7.08, 5.91], [8.16, -0.04, 5.9], [6.84, 2.36, 5.83], [5.44, 4.75, 5.84], [6.82, 7.1, 5.83], [10.92, 0.01, 5.83], [9.54, 2.33, 5.81], [8.17, 4.73, 5.8], [0.01, 6.11, 7.87], [2.8, 1.62, 8.04], [1.4, 3.89, 7.96], [2.19, 7.38, 8.02], [5.53, 1.76, 8.02], [4.11, 3.98, 8.03], [5.51, 6.31, 8.08], [9.7, -0.7, 8.09], [8.18, 1.6, 8.05], [6.85, 3.99, 8.04], [8.19, 6.31, 7.99], [12.35, -0.73, 8.04], [10.93, 1.61, 8.05], [9.51, 3.91, 8.01], [1.63, 5.59, 9.9], [0.41, 7.83, 10.4], [4.26, 0.86, 10.46], [2.77, 3.2, 10.29], [4.22, 5.46, 10.36], [3.05, 7.79, 10.42], [6.94, 0.79, 10.29], [5.56, 3.17, 10.34], [6.97, 5.61, 10.33], [5.66, 7.9, 10.38], [9.64, 0.83, 10.35], [8.25, 3.26, 10.31], [-1.2, 5.64, 10.15], [-2.5, 7.97, 10.39], [1.48, 0.85, 10.34], [0.06, 3.25, 10.28], [4.54, -0.76, 8.14]]}, "notes_on_the_results": {"doubts": ["For Ca in place of Ir, with one Ir vacancy, at the interface: the host can rebuild around it into a structure that is 0.53 eV lower in r²SCAN, at the relaxations' settings. That was set aside, so its forms here are only metastable, and a route through rebuilt ones might have a lower top."]}, "run_times": ["search for forms and paths on the learned potential PET-MAD, 19 runs (107 to 187 atoms): 2 to 3,584 s each on 8 vCPUs (AMD EPYC, Intel Xeon).", "search for forms and paths on the learned potential PET-MAD, 2 runs (186 to 188 atoms): 5,288 to 13,992 s each on 16 vCPUs (AMD EPYC).", "force constants on the learned potential PET-MAD, from which DFT's optimiser starts, 23 runs (186 to 187 atoms): 61 to 310 s each on 8 vCPUs (AMD EPYC, Intel Xeon).", "r²SCAN relaxations of forms, paths and saddles in the DFT code, 25 runs (186 to 187 atoms): 23 to 296 s each on one H100.", "r²SCAN single point, with a search for lower electronic states, in the DFT code, 17 runs (107 to 187 atoms): 41 to 102 s each on one H100.", "PBEsol stresses of the perfect crystal, for its lattice, in the DFT code (1 atoms): 5 s on 16 vCPUs (AMD EPYC).", "PBEsol single point, with a search for lower electronic states, in the DFT code, 8 runs (107 to 187 atoms): 24 to 48 s each on one H100.", "RPBE stresses of the perfect crystal, for its lattice, in the DFT code (1 atoms): 5 s on 16 vCPUs (AMD EPYC).", "RPBE single point, with a search for lower electronic states, in the DFT code, 8 runs (107 to 187 atoms): 23 to 47 s each on one H100.", "r²SCAN single point, with a search for lower electronic states, in the DFT code, 2 runs (108 to 187 atoms): 49 to 126 s each on one H200.", "PBEsol single point, with a search for lower electronic states, in the DFT code, 2 runs (108 to 187 atoms): 20 to 70 s each on one H200.", "RPBE single point, with a search for lower electronic states, in the DFT code, 2 runs (108 to 187 atoms): 27 to 78 s each on one H200.", "r²SCAN relaxations of forms, paths and saddles in the DFT code, 5 runs (107 to 108 atoms): 399 to 897 s each on 8 vCPUs (AMD EPYC 9755)."]}